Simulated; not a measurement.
{"formula": "Ag2Cu2F5", "space_group": "Imma", "property": "magnetic ordering temperature, exchange couplings and magnons", "method": {"name": "r²SCAN+U (U = 3 eV on Cu) fit to collinear orders' energies, with a classical Monte Carlo", "program": "The DFT code and UppASD 6.0.2", "known_error": "Our tests had too few crystals with such spins to give its error."}, "notes": ["These values belong to the calculated collinear order, which may well not be the real one, and another order would have others.", "The couplings are from the energies of collinear orders, with the relaxed crystal held. 13 runs were made, in cells of up to 36 atoms. The k-meshes have 48 to 105 points.", "The Curie–Weiss temperature is much rougher than an ordering temperature, and can have the wrong sign where couplings compete.", "With the same couplings, quantum spins S would have mean-field and Curie–Weiss temperatures (S + 1)/S times as large as these classical ones.", "With a U the couplings and magnons may still be too strong. Classical spins order too low, which can hide that in the temperature.", "An element's sites are numbered as they come in the structure.", "The remaining notes are on the crystal's structure and ground state.", "In our tests on five chlorides and bromides, the gap in r²SCAN with a U was up to 1.5 eV too narrow. We have tested no fluoride, whose gap may be several eV too narrow.", "r²SCAN+U can choose the wrong magnetic order, or give one to a crystal that really has none.", "Where Cu is beyond divalent, the gap and the moments can be false: r²SCAN with a U gave both to LaCuO₃, whose films are paramagnetic metals (Wang et al., arXiv:2504.07369, 2025)."], "caution": "Some of these results are doubtful; see the notes after them.", "values": {"neel_temperature_K": null}, "structure": {"cell": {"a": 5.339, "b": 16.091, "c": 5.344}, "sites": [["Ag", "8h", 0, 0.1493, 0.4664], ["Cu", "4a", 0, 0, 0], ["Cu", "4e", 0, 0.25, 0.899], ["F", "4c", 0.25, 0.25, 0.25], ["F", "8g", 0.25, 0.0282, 0.25], ["F", "8h", 0, 0.1311, 0.9046]], "relaxed_in": "r²SCAN+U (U = 3 eV on Cu)", "starting_structure": "a calculated one from the Alexandria database"}, "ground_state": {"method": "r²SCAN+U", "program": "dft", "energy_above_hull_meV_per_atom": 122, "magnetic_order": "antiferromagnetic"}, "notes_on_the_results": {"notes": ["Without a U, this fit gave KCuF₃ five times its measured temperature, so with spins on Cu none of the figures below is given as a value.", "They are fitted to E = −Σ J e·e over pairs of unit vectors, so a positive J favours parallel spins. There are 5 couplings, out to 8.0 Å, which take in those of longer bonds. Of the couplings, 1 is too small to tell from none, and taken as none. The fit misses the energies by 0.06 meV per spin, where those energies span 40 meV per spin. The spins are Cu1 1.0 μB, by the orders' net moments.", "The chief couplings in meV, each with the first atom's number of such neighbours and how their spins lie: Cu1–Cu1 −10.0 (4 at 3.78 Å, opposed), −0.50 (2 at 5.34 Å, parallel), −0.35 (2 at 5.34 Å, parallel), +0.04 (4 at 7.55 Å, parallel).", "All of one atom's couplings add up to: Cu1 +38.5 meV. In such a sum each counts as positive where it favours this order. In the model, parallel spins lie 40 meV per spin above this order, with the structure held.", "In the model this order is stable against every small turn, so no spiral, canting or other order lies lower.", "In a classical Monte Carlo (UppASD) it orders at 62 K, against 149 K in mean field. In one direction its order has next to no stiffness, since its layers or chains are hardly coupled or since couplings cancel, and a lone layer or chain of such spins never quite orders. So the Monte Carlo's figure is only an estimate: the temperature at which the order spreads across the finite sample that was simulated, or across one of its layers. Whether and where the real crystal orders would depend on its anisotropy and on quantum fluctuations, which are left out. The Curie–Weiss temperature is −161 K for these classical spins.", "Magnons, by UppASD's linear spin-wave theory without anisotropy: their band is 78 meV wide, and long waves travel at 32 km/s in the fastest direction. The long waves' speed in the slowest direction couldn't be settled.", "The remaining notes are on the crystal's structure and ground state.", "The crystal's relaxation began in space group Cm with 18 atoms in the primitive cell, and ended within 0.03 Å of the higher symmetry of space group Imma."]}, "run_times": {"this_property": ["r²SCAN+U single point, 13 runs (spin-polarised): from 30 s (18 atoms, 105 k-points) to 3.9 min (36 atoms, 48 k-points) on 16 vCPUs (Intel Xeon), summing to 24 min.", "UppASD, classical Heisenberg Monte Carlo temperature scan with the model's ground state and spin waves (2 spins and 12 couplings per cell, supercells of some thousands of spins): 35 s on 16 vCPUs (AMD EPYC).", "Together these used 6.7 vCPU-hours."]}}